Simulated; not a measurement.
{"formula": "CoIr3Si2", "space_group": "Pmc2_1", "property": "relaxed structure and formation energy", "method": {"name": "r²SCAN", "program": "our DFT code", "known_error": "On magnetic metals in our tests, it missed measured formation enthalpies by 0.08 eV per atom and volumes by 2% on average. Its competing phases and elements may have used any of our builds. Put on one zero, their energies agreed within 0.13 meV per atom in nine of ten, but about one magnetic run in fifty ended in another state."}, "notes": ["A learned potential took the relaxation's first steps, and DFT finished it. No distortion of lower symmetry was looked for, except any that an order of spins or orbitals brings, so the crystal may be unstable against one.", "The values with spin–orbit coupling rest on a further run, with no atom moved and the spins started along c. All the others leave it out. In our tests on six compounds, our DFT code and VASP differed by 0.01 eV per atom on average in the coupling's effect on the formation energy.", "The hull is built from a list of measured and predicted phases of these elements, in the same method. Most of those were relaxed by a learned potential and then loosely by DFT, which in a few left the potential's cell as it was.", "In our tests the cohesive energies of 22 transition metals missed by 0.4 eV per atom on average, and a compound carries its elements' errors in proportion.", "The states at the Fermi level are averaged over about 0.1 eV.", "A label such as Ir1 counts that element's sites, in the structure's order.", "The formation energy is relative to ferromagnetic fcc Co (lower in r²SCAN than its usual form), fcc Ir and diamond Si.", "Our list of phases has no other structure of this formula, so none was compared.", "r²SCAN puts the magnetic metals Cr, Fe and Co too low in energy beside many of their compounds, so one that has been made can seem unstable, most of all where that element is among its competing phases. In our tests, the formation energies of CoSb, Co₂P, Zr₂Co, HfCo₂, FeGe, FeSi and Cr₃Si lay about 0.1 to 0.2 eV per atom above measured ones, but those of Pt's alloys with Cr or Fe (CrPt₃, FePt, FePt₃ and Fe₃Pt) lay about as far below.", "r²SCAN can give a metal moments that are too large, or that the real one lacks, and can choose the wrong order."], "values": {"formation_energy_eV_per_atom": -0.459, "energy_above_hull_meV_per_atom": 108, "cohesive_energy_eV_per_atom": 6.36, "band_gap_eV": 0.0, "states_at_fermi_level_per_eV_per_atom": 0.6, "unenhanced_sommerfeld_coefficient_mJ_per_K2_per_mol_of_atoms": 1.41, "density_g_per_cm3": 14.74, "volume_Å3_per_atom": 12.98, "magnetic_order": "antiferromagnetic", "kind_of_order_is_decided_in_this_method": true, "net_moment_μB_per_formula_unit": 0.0, "formation_energy_with_spin_orbit_eV_per_atom": -0.438, "band_gap_with_spin_orbit_eV": 0.0, "states_at_fermi_level_with_spin_orbit_per_eV_per_atom": 0.58, "dimensions_of_bonding": 3, "is_polar": true, "nearest_neighbours_Å": {"Ir–Si": 2.36, "Co–Si": 2.46}, "neighbours": {"Co": "5 Si (1 at 2.46, 2 at 2.48 and 2 at 2.75 Å), 2 Co at 2.72 Å and 6 Ir at 2.73 to 2.82 Å", "Ir1": "5 Si (3 at 2.44, 1 at 2.54 and 1 at 2.89 Å), 2 Co at 2.75 and 2.82 Å and 6 Ir (2 at 2.76, 2 at 2.82 and 2 at 2.85 Å)", "Ir2": "5 Si (4 at 2.36 to 2.45 and 1 at 2.92 Å), 4 Co (2 at 2.73 and 2 at 2.74 Å) and 4 Ir (1 at 2.79, 2 at 2.85 and 1 at 2.92 Å)", "Ir3": "5 Si (2 at 2.44, 1 at 2.51 and 2 at 2.88 Å) and 8 Ir at 2.76 to 2.92 Å", "Si1": "9 Ir (6 at 2.44 to 2.54 and 3 at 2.88 to 2.89 Å) and 1 Co at 2.46 Å", "Si2": "6 Ir (5 at 2.36 to 2.51 and 1 at 2.92 Å) and 4 Co (2 at 2.48 and 2 at 2.75 Å)"}, "shortest_distances_of_other_pairs_Å": {"Si–Si": 3.35}, "lowest_mixture_of_other_formulas": [{"formula": "Ir3Si2", "space_group": "P-3m1", "share_of_atoms": 0.833, "formation_energy_eV_per_atom": -0.68, "structure_is_by_analogy": true}, {"formula": "Co", "share_of_atoms": 0.167}], "energy_above_that_mixture_meV_per_atom": 108}, "structure": {"cell": {"a": 3.942, "b": 7.45, "c": 5.306}, "sites": [["Co", "2a", 0, 0.0398, 0], ["Ir", "2a", 0, 0.3158, 0.3641], ["Ir", "2b", 0.5, 0.1728, 0.6952], ["Ir", "2b", 0.5, 0.4487, 0.0502], ["Si", "2a", 0, 0.345, 0.8215], ["Si", "2b", 0.5, 0.1418, 0.2444]], "relaxed_in": "r²SCAN", "before_relaxation": {"source": "a calculated one from the Alexandria database", "space_group": "Pmc2_1", "cell": {"a": 3.957, "b": 7.577, "c": 5.259}, "sites": [["Co", "2a", 0, 0.041, 0], ["Ir", "2a", 0, 0.3129, 0.3616], ["Ir", "2b", 0.5, 0.1701, 0.6962], ["Ir", "2b", 0.5, 0.452, 0.048], ["Si", "2a", 0, 0.3419, 0.8264], ["Si", "2b", 0.5, 0.1427, 0.2319]]}}, "run_times": {"relaxation_and_ground_state": ["The learned potential PET-OMat, first guess at the structure, which DFT may not use (12 atoms): 11 s on 4 vCPUs (AMD EPYC).", "Our DFT code, r²SCAN single point, 2 runs (12 atoms): 19 s (280 k-points, light settings) and 21 s (72 k-points, spin-polarised) on 4 vCPUs (Intel Xeon).", "Our DFT code, r²SCAN single point, 19 runs (spin-polarised): from 15 s (12 atoms, 560 k-points) to 2.6 min (24 atoms, 320 k-points) on 16 vCPUs, summing to 18 min.", "Our DFT code, r²SCAN relaxation, 2 runs (spin-polarised): 82 s (12 atoms, 240 k-points, 7 steps) and 90 s (24 atoms, 120 k-points, 6 steps) on 16 vCPUs (Intel Xeon).", "Our DFT code, r²SCAN single point with band energies (24 atoms, 320 k-points, bands at 160 k-points, spin-polarised): 2.2 min on 16 vCPUs (Intel Xeon).", "Our DFT code, r²SCAN single point with density of states (24 atoms, 72 k-points, 576-point k-mesh for the density of states, spin-polarised): 35 s on 16 vCPUs (AMD EPYC).", "Our DFT code, r²SCAN+SOC single point with density of states (24 atoms, 72 k-points, 576-point k-mesh for the density of states): 3.8 min on 16 vCPUs (Intel Xeon).", "Together these used 7.4 vCPU-hours."]}}